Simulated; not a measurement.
{"formula": "CeRh2As2", "space_group": "P4/nmm", "property": "magnetic ground state among collinear orders", "method": {"name": "r²SCAN", "program": "dft", "known_error": "On compounds of Ce, Yb and the actinides in our tests, it told rightly whether a magnet has a net moment or is an antiferromagnet in 29 of 41, and gave moments to 30 of 43 that have no magnetic order."}, "notes": ["The moments are spins alone, and a site's is that within a sphere whose radius is about 0.4 of its atom's shortest bond.", "A label such as Rh1 counts that element's sites, in the structure's order.", "The polarisation is averaged over about 0.1 eV.", "r²SCAN leaves the 4f electron of trivalent Ce at the Fermi level, which can make an insulator a metal. A partly filled 4f shell has several states in r²SCAN, and a calculation can end in one that is up to 0.1 eV per atom above the lowest.", "r²SCAN can give a metal moments that are too large, or that the real one lacks, and can choose the wrong order.", "The moment on Ce is the spin alone, without the orbital moment, which opposes the spin and is usually larger."], "caution": "Some of these results are doubtful; see the notes after them.", "values": {"magnetic_order": "ferrimagnetic", "kind_of_order_is_decided_in_this_method": true, "net_moment_μB_per_formula_unit": 0.37, "magnetisation_T": 0.047, "site_moments_μB": {"Ce": [0.89, -0.89], "Rh1": 0.35, "Rh2": [0.04, -0.04]}, "spin_polarisation_at_fermi_level_percent": 8, "list_of_orders": [{"order": "the ground state's order (spins opposed in none of the Rh1–Rh1 pairs at 3.06 Å, all of the Ce–Ce pairs at 5.67 Å, all at 5.86 Å and half of the Ce–Rh1 pairs at 3.30 Å)", "energy_meV_per_magnetic_atom": -19.0}, {"order": "spins opposed in none of the Rh1–Rh1 pairs at 3.06 Å, none of the Ce–Ce pairs at 5.67 Å, all at 5.86 Å and half of the Ce–Rh1 pairs at 3.30 Å", "energy_meV_per_magnetic_atom": -16.3}, {"order": "spins opposed in half of the Rh1–Rh1 pairs at 3.06 Å, half of the Ce–Ce pairs at 5.67 Å, half at 5.86 Å and half of the Ce–Rh1 pairs at 3.30 Å (0.2 μB on Rh)", "energy_meV_per_magnetic_atom": -11.9}, {"order": "parallel spins", "energy_meV_per_magnetic_atom": 0}]}, "structure": {"origin_choice": 2, "cell": {"a": 4.324, "c": 9.763}, "sites": [["Ce", "2c", 0.25, 0.25, 0.2555], ["Rh", "2a", 0.75, 0.25, 0], ["Rh", "2c", 0.25, 0.25, 0.6166], ["As", "2b", 0.75, 0.25, 0.5], ["As", "2c", 0.25, 0.25, 0.8657]], "relaxed_in": "r²SCAN", "starting_structure": "a calculated one from the Materials Project"}, "measured": ["The measured magnetic order is antiferromagnetic, in an A-type pattern with an incommensurate modulation, by nuclear quadrupole resonance, on a single crystal (Ogata et al., arXiv:2607.18686, 2026).", "A real order can be non-collinear, or repeat over a longer distance than any of the few arrangements that are calculated."], "ground_state": {"method": "r²SCAN", "program": "dft", "energy_above_hull_meV_per_atom": 0}, "notes_on_the_results": {"notes": ["By their coarse meshes of k-points, the list's energies can be several meV off.", "Spins are parallel out to 4.32 Å, and opposed in all of the Ce–Ce pairs at 5.67 Å and in all at 5.85 Å.", "This is the lowest state found from 12 collinear starts. The list's distances and energies, per Ce, are from rougher runs with fewer k-points, on the structure relaxed from parallel spins. With the two compared states relaxed and with the full k-points, this state lies 12.0 meV per Ce below parallel spins. The list leaves out further states, from −9.2 up."]}}